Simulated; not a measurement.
{"formula": "Y2ZnGa", "space_group": "Fm-3m", "property": "orbital make-up of the electronic states", "method": {"name": "r²SCAN, with Löwdin's projections of the states", "program": "our DFT code", "known_error": "In our tests on 61 crystals, our DFT code and VASP agreed within 0.05 eV on a centre and 1 point on a share nine times in ten, but another choice of orbitals often changes a share by 10 to 60% of itself, and typically moves a centre by 0.1 eV, or by 0.3 for an early metal's d and 0.7 for a metal's p."}, "notes": ["Our DFT code projects the states on free atoms' orbitals, made orthogonal by Löwdin's method, and our own script averages over energy, so counts and shares are approximate.", "A shell's centre is the mean energy of the middle 80% of its filled states, over all its element's atoms, and its marks are the means around their 10% and 90% points. Its count includes its share of the bonds, so a formally empty shell has one too.", "In our tests against measurement (in arXiv:1505.05245 and arXiv:2007.11150), r²SCAN put the d states of Zn and Cd 1.6 to 3.2 eV too high.", "Energies are from the Fermi level, and states are counted down to −17 eV. A shell may have gaps between its marks, so its centre is a mean and needn't be a level. Weight in a distant band can pull a mark far out, and the centre too.", "Densities of states are of both spins, and are converged to about 5%, except beside narrow peaks and in dips. Those at the Fermi level are averaged over about 0.1 eV, so beside a steep edge they take in its tail.", "The rest of the states lies in shells that aren't named, such as most elements' outer s, or in no orbital, as between the atoms. Most metals' empty p shells aren't projected on, so their neighbours' counts and shares take in part of that weight.", "The d shell of Y is wide enough to take in part of the neighbours' states, so its weight in the filled states and at the Fermi level can be too high."], "structure": {"cell": {"a": 7.124}, "sites": [["Y", "8c", 0.25, 0.25, 0.25], ["Zn", "4a", 0, 0, 0], ["Ga", "4b", 0.5, 0.5, 0.5]], "relaxed_in": "r²SCAN", "starting_structure": "a calculated one from the Materials Project"}, "values": {"filled_shells": {"Y 4d": {"electrons_per_atom": 2.3, "centre_eV": -1.93, "lower_mark_eV": -5.4, "upper_mark_eV": -0.2}, "Zn 3d": {"electrons_per_atom": 9.9, "centre_eV": -7.35, "lower_mark_eV": -7.4, "upper_mark_eV": -7.3}, "Ga 4s": {"electrons_per_atom": 1.2, "centre_eV": -6.36, "lower_mark_eV": -7.5, "upper_mark_eV": -3.9}, "Ga 4p": {"electrons_per_atom": 2.6, "centre_eV": -1.87, "lower_mark_eV": -4.4, "upper_mark_eV": -0.7}}, "states_at_the_fermi_level_per_eV_per_atom": 0.61, "mean_states_per_eV_per_atom_in_ranges_from_the_fermi_level": {"−1.5 to 0 eV": 0.59, "−0.3 to 0 eV": 0.69, "0 to 0.3 eV": 0.53, "0 to 1.5 eV": 0.74}, "shares_at_the_fermi_level_percent": {"Y 4d": 82, "Ga 4p": 4, "Ga 4s": 1, "Zn 3d": 1, "the rest": 12}, "states_at_the_fermi_level_per_eV_per_atom_of_its_element": {"Y 4d": 1.0, "Zn 3d": 0.014, "Ga 4s": 0.028, "Ga 4p": 0.086}}, "ground_state": {"method": "r²SCAN", "program": "our DFT code", "energy_above_hull_meV_per_atom": 30, "magnetic_order": "none"}, "notes_on_the_results": {"notes": ["Within 1.5 eV of the Fermi level the density of states, per eV and atom and averaged over about 0.1 eV, is highest (1.58) at +1.30 eV. Within 1.5 eV of the Fermi level it is lowest (0.28) at +0.70 eV."]}, "run_times": {"this_property": ["Our DFT code, r²SCAN single point with density of states (4 atoms, 9×9×9 k-mesh, 16×16×16 k-mesh for the density of states): 12 s on 4 vCPUs (AMD EPYC)."]}}